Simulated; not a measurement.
{"material": "ScNiGa₂ on 4H-SiC(0001)", "family": "contacts to silicon carbide", "design": {"semiconductor": "4H-SiC", "face": "(0001)", "contact": "ScNiGa2"}, "name": "ScNiGa₂ on 4H-SiC(0001)", "semiconductor": "4H-SiC", "semiconductor_face": "(0001)", "contact": "ScNiGa2", "contact_structure": "relaxed from COD 1522446", "contact_space_group": "Cmcm", "spin": "none, so any magnetic order is left out", "terminating_element": null, "segregated_element": null, "method": "Periodic cells of alternating semiconductor and contact, each with two interfaces and its own orientation of the contact, which takes the strain. The learned potential PET-MAD chose each cell's endings and arrangement. Our DFT code then relaxed all but the semiconductor's middle in r²SCAN (PAW, 480 eV). A barrier joins r²SCAN's Fermi level to the bulk's HSE06 band edges through the electrostatic potential in that middle, with spin–orbit coupling in the valence edge. It is the named face's, and the interface energy is the mean of that face's and the opposite one's. The interface energy is against the bulk semiconductor and the strained contact, whose strain energy is the learned potential's, at the chemical potentials given, which are in the middle of any range that is left free, and against the pure element for any added atoms. That with no reservoir has each cell at the potentials that favour it least, of those that the two crystals allow. A relaxation has settled once its forces are under 0.12 eV/Å and the next step promises under 0.03 eV, or once they are under 0.35 eV/Å and two steps have gained under 0.03 eV.", "check_against_measurements": {"summary": "This method failed its comparison with measurements on such contacts. Against 8 published barriers of cleanly laid or reacted contacts on bare 6H-SiC, it was 0.39 eV off (root mean square), and 0.18 eV too high on average. Seven more, on oxygen-covered 3C-SiC, were 0.71 eV too low. Over all 15, the difference between two contacts was 0.51 eV off, which is worse than the 0.41 eV of predicting none, and had the right sign in only 12 of 23 pairs that differ by 0.2 eV or more. Most compounds, and interface energies, are unchecked. The calculated gaps are 0.11 to 0.14 eV under the measured ones in Hara's thesis (Kyoto University). So these values are this method's, and aren't known to be a real contact's.", "properties": {}}, "notes": ["with one cell, the barrier is that of the arrangement found, and another search could give a different one", "on this polar face the barrier is rough, as the potential's slope in the semiconductor's middle is followed in a straight line to the face", "every interface is clean and at 0 K; the search lets the outer 3 to 4 Å of each crystal mix, which for a reactive metal can take up most or all of the contact, as that may be only 11 Å thick", "the search is short and can miss the lowest arrangement, and the barriers have no image lowering or band bending", "the k-mesh is shifted to leave out the zone's centre, so states at a band's very edge aren't sampled; a negative barrier means that the Fermi level lies in the band, and its size is rough", "VASP supplied the band edges' small steps from the k-mesh to the true extrema, and the spin–orbit shift", "the search could add or remove outer atoms, so the element that meets the contact needn't be the one that usually ends this face"], "electron_barrier_eV": 1.04, "hole_barrier_eV": 2.1, "hse06_band_gap_eV": 3.14, "interface_energy_J_per_m2": 1.71, "interface_energy_with_no_reservoir_J_per_m2": 2.65, "values_are": "means over the cells", "cells_without_a_result": 0, "barrier_standard_error_eV": 0.27, "barrier_standard_error_is": "from the 0.27 eV by which such a contact's cells usually scatter", "chemical_potentials_against_the_elements_eV": {"Si": -0.36, "C": -0.36, "Sc": -0.93, "Ni": -0.93, "Ga": -0.46}, "cells": [{"contact_face": "(110)", "contact_strains_percent": [3.2, -4.1], "area_angstrom2": 32.8, "formula": "C32Ga12Ni7Sc8Si35", "electron_barrier_eV": 1.04, "hole_barrier_eV": 2.1, "interface_energy_J_per_m2": 1.71, "rough_electron_barrier_at_the_opposite_face_eV": 2.36, "k_mesh": [6, 4, 1], "largest_force_eV_per_angstrom": 0.07, "relaxation_settled": true, "thickest_mixed_layer_angstrom": 0.0, "contact_atoms": 27, "contact_atoms_over_3.6_angstrom_from_the_semiconductors": 18, "structure_from_the_learned_potential": {"lattice_angstrom": [[0.0, 5.327, 0.0], [-6.152, 0.0, 0.0], [-3.028, 1.006, 34.758]], "species": ["Ga", "Ga", "Ga", "Ga", "Sc", "Ni", "Sc", "Si", "Si", "Si", "C", "C", "C", "C", "Si", "Si", "Si", "Si", "C", "C", "C", "C", "Si", "Si", "Si", "Si", "C", "C", "C", "C", "Si", "Si", "Si", "Si", "C", "C", "C", "C", "Si", "Si", "Si", "Si", "C", "C", "C", "C", "Si", "Si", "Si", "Si", "C", "C", "C", "C", "Si", "Si", "Si", "Si", "C", "C", "C", "C", "Si", "Si", "Si", "Si", "C", "C", "C", "C", "Si", "Si", "Si", "Si", "Ni", "Sc", "Sc", "Ni", "Ga", "Ga", "Ga", "Ga", "Ni", "Sc", "Sc", "Ni", "Ga", "Ga", "Ga", "Ga", "Ni", "Sc", "Sc", "Ni"], "cartesian_positions_angstrom": [[-4.939, 2.932, -13.462], [-1.21, 2.939, -13.464], [-1.793, 0.512, -12.382], [-4.355, 0.509, -12.379], [-3.074, 3.208, -11.582], [-6.153, 4.455, -11.316], [-6.146, 1.81, -10.238], [-1.705, 4.653, -9.739], [-4.448, 4.65, -9.739], [-3.072, 1.41, -9.661], [-6.153, 1.77, -7.934], [-1.54, 4.442, -7.864], [-4.613, 4.442, -7.864], [-3.077, 1.756, -7.806], [-6.152, 3.516, -7.296], [-4.65, 0.9, -7.243], [-1.504, 0.9, -7.243], [-3.076, 3.544, -7.248], [-6.151, 3.55, -5.37], [-1.531, 0.887, -5.34], [-3.075, 3.552, -5.349], [-4.62, 0.887, -5.341], [-4.618, 4.438, -4.732], [-6.152, 1.778, -4.728], [-1.534, 4.438, -4.732], [-3.076, 1.771, -4.73], [-4.614, 4.44, -2.836], [-6.152, 1.776, -2.836], [-1.538, 4.44, -2.836], [-3.076, 1.776, -2.836], [-3.076, 5.327, -2.205], [-4.614, 2.664, -2.205], [0.0, 0.0, -2.205], [-1.538, 2.664, -2.205], [-3.076, 5.327, -0.312], [-4.614, 2.664, -0.312], [0.0, 0.0, -0.312], [-1.538, 2.664, -0.312], [-4.614, 4.44, 0.312], [-6.152, 1.776, 0.312], [-1.538, 4.44, 0.312], [-3.076, 1.776, 0.312], [-4.614, 4.44, 2.199], [-6.152, 1.776, 2.199], [-1.538, 4.44, 2.199], [-3.076, 1.776, 2.199], [-6.152, 3.552, 2.83], [-1.538, 0.888, 2.83], [-3.076, 3.552, 2.83], [-4.614, 0.888, 2.83], [-6.151, 3.548, 4.731], [-1.537, 0.888, 4.727], [-3.074, 3.56, 4.732], [-4.614, 0.888, 4.727], [-4.62, 4.442, 5.35], [-6.152, 1.769, 5.352], [-1.53, 4.442, 5.351], [-3.076, 1.782, 5.338], [-3.076, 1.787, 7.224], [-4.624, 4.444, 7.251], [-1.522, 4.443, 7.253], [-6.153, 1.764, 7.252], [-3.073, 5.336, 7.817], [-4.625, 2.66, 7.861], [-1.53, 2.66, 7.866], [-6.148, 0.009, 7.928], [-3.068, 0.017, 9.687], [-4.637, 2.651, 9.751], [-1.531, 2.652, 9.763], [-6.143, 0.011, 9.917], [-3.088, 1.78, 10.304], [-4.537, 4.408, 10.35], [-1.591, 4.416, 10.352], [-0.005, 1.857, 10.647], [-3.065, 0.104, 11.824], [-6.12, 4.735, 12.469], [-2.924, 3.028, 12.807], [-6.149, 2.103, 13.063], [-4.283, 0.687, 13.89], [-1.81, 0.631, 13.915], [-4.852, 3.456, 14.855], [-1.177, 3.464, 14.906], [-3.027, 2.018, 15.507], [-6.106, 0.905, 15.952], [-3.034, 4.822, 16.522], [-6.094, 3.738, 17.011], [-4.277, 2.263, 17.605], [-1.773, 2.266, 17.604], [-4.859, 5.151, 18.611], [-1.194, 5.146, 18.606], [-3.026, 3.671, 19.208], [-6.1, 2.574, 19.702], [-3.022, 1.15, 20.227], [-6.105, 0.101, 20.748]]}, "structure_relaxed_in_r2scan": {"lattice_angstrom": [[0.0, 5.327, 0.0], [-6.152, 0.0, 0.0], [-3.027, 1.054, 34.8]], "species": ["Ga", "Ga", "Ga", "Ga", "Sc", "Ni", "Sc", "Si", "Si", "Si", "C", "C", "C", "C", "Si", "Si", "Si", "Si", "C", "C", "C", "C", "Si", "Si", "Si", "Si", "C", "C", "C", "C", "Si", "Si", "Si", "Si", "C", "C", "C", "C", "Si", "Si", "Si", "Si", "C", "C", "C", "C", "Si", "Si", "Si", "Si", "C", "C", "C", "C", "Si", "Si", "Si", "Si", "C", "C", "C", "C", "Si", "Si", "Si", "Si", "C", "C", "C", "C", "Si", "Si", "Si", "Si", "Ni", "Sc", "Sc", "Ni", "Ga", "Ga", "Ga", "Ga", "Ni", "Sc", "Sc", "Ni", "Ga", "Ga", "Ga", "Ga", "Ni", "Sc", "Sc", "Ni"], "cartesian_positions_angstrom": [[-4.944, 2.88, -13.46], [-1.21, 2.878, -13.464], [-1.791, 0.496, -12.419], [-4.362, 0.496, -12.423], [-3.076, 3.208, -11.598], [-6.15, 4.451, -11.318], [-6.151, 1.795, -10.249], [-1.712, 4.658, -9.742], [-4.438, 4.658, -9.741], [-3.076, 1.448, -9.638], [-6.151, 1.775, -7.936], [-1.545, 4.45, -7.87], [-4.605, 4.45, -7.87], [-3.075, 1.765, -7.796], [-6.151, 3.524, -7.303], [-4.647, 0.906, -7.235], [-1.504, 0.906, -7.235], [-3.075, 3.548, -7.239], [-6.152, 3.552, -5.374], [-1.531, 0.888, -5.337], [-3.075, 3.556, -5.345], [-4.621, 0.887, -5.337], [-4.619, 4.44, -4.733], [-6.151, 1.781, -4.727], [-1.532, 4.441, -4.733], [-3.076, 1.775, -4.731], [-4.614, 4.44, -2.836], [-6.152, 1.776, -2.836], [-1.538, 4.44, -2.836], [-3.076, 1.776, -2.836], [-3.076, 5.327, -2.205], [-4.614, 2.664, -2.205], [0.0, 0.0, -2.205], [-1.538, 2.664, -2.205], [-3.076, 5.327, -0.312], [-4.614, 2.664, -0.312], [0.0, 0.0, -0.312], [-1.538, 2.664, -0.312], [-4.614, 4.44, 0.312], [-6.152, 1.776, 0.312], [-1.538, 4.44, 0.312], [-3.076, 1.776, 0.312], [-4.614, 4.44, 2.199], [-6.152, 1.776, 2.199], [-1.538, 4.44, 2.199], [-3.076, 1.776, 2.199], [-6.152, 3.552, 2.83], [-1.538, 0.888, 2.83], [-3.076, 3.552, 2.83], [-4.614, 0.888, 2.83], [-6.15, 3.541, 4.733], [-1.536, 0.884, 4.728], [-3.074, 3.555, 4.733], [-4.613, 0.883, 4.728], [-4.62, 4.438, 5.351], [-6.15, 1.763, 5.354], [-1.528, 4.439, 5.351], [-3.075, 1.778, 5.338], [-3.073, 1.782, 7.222], [-4.622, 4.44, 7.252], [-1.522, 4.439, 7.252], [-6.15, 1.759, 7.258], [-3.071, 5.333, 7.816], [-4.618, 2.656, 7.866], [-1.529, 2.657, 7.867], [-6.147, 0.002, 7.936], [-3.065, 0.018, 9.682], [-4.622, 2.653, 9.755], [-1.52, 2.654, 9.757], [-6.141, 0.007, 9.918], [-3.072, 1.785, 10.307], [-4.534, 4.411, 10.351], [-1.592, 4.415, 10.354], [0.005, 1.867, 10.652], [-3.066, 0.115, 11.815], [-6.121, 4.78, 12.44], [-2.983, 3.058, 12.799], [-6.148, 2.121, 13.056], [-4.292, 0.712, 13.887], [-1.808, 0.672, 13.905], [-4.87, 3.469, 14.844], [-1.185, 3.481, 14.882], [-3.034, 2.025, 15.503], [-6.112, 0.903, 15.978], [-3.038, 4.824, 16.526], [-6.1, 3.728, 17.003], [-4.272, 2.252, 17.616], [-1.788, 2.255, 17.611], [-4.865, 5.131, 18.624], [-1.194, 5.132, 18.624], [-3.027, 3.649, 19.243], [-6.106, 2.555, 19.691], [-3.03, 1.124, 20.247], [-6.103, 0.094, 20.778]]}}], "notes_on_the_results": {"notes": ["the search could add or remove atoms at the chemical potentials given, as if from a reservoir, and the interface energy includes what that gained; had the two crystals been their only source, with pure elements left over, the same cells would give 2.65 J/m², or less if those elements reacted in turn"]}, "run_times": ["structure search with the learned potential PET-MAD (94 atoms): 698 s on 16 vCPUs (AMD EPYC).", "r²SCAN relaxation in our DFT code (94 atoms): 84 s on 16 vCPUs (AMD EPYC).", "r²SCAN single point in our DFT code (94 atoms): 190 s on 16 vCPUs (AMD EPYC)."]}